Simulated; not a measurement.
{"formula": "Sr6RhAg", "space_group": "P-31c", "property": "Bader charges", "method": {"name": "r²SCAN, with Bader's analysis of the density", "program": "our DFT code", "known_error": "In our tests on over 100 crystals, our DFT code's and VASP's mean charges of an element differed by 0.01 e in the median, and by about 0.3 e at most, in perchlorates, where our DFT code's match a calculation with all the electrons."}, "notes": ["A Bader charge is not an oxidation state: in a salt it's usually smaller, and in an alloy it also counts how the atoms share the space.", "Our own script averages the atoms' charges, and gives any maximum of the density on a bond between two like atoms of a non-metal or metalloid to those atoms.", "Electrons between the atoms, as in an electride, count as an atom's unless the density has a maximum there."], "values": {"mean_charges_e": {"Sr": 0.9, "Rh": -3.15, "Ag": -2.26}, "mean_basin_volumes_Å3": {"Sr": 36.4, "Rh": 69.2, "Ag": 66.8}}, "structure": {"cell": {"a": 7.492, "c": 14.576}, "sites": [["Sr", "12i", 0.0015, 0.3196, 0.6186], ["Rh", "2b", 0, 0, 0], ["Ag", "2c", "1/3", "2/3", 0.25]], "relaxed_in": "r²SCAN", "starting_structure": "a calculated one from the Alexandria database"}, "ground_state": {"method": "r²SCAN", "program": "our DFT code", "energy_above_hull_meV_per_atom": 24, "magnetic_order": "none"}, "run_times": {"this_property": ["Our DFT code, r²SCAN single point with Bader charges (16 atoms, 196 k-points): 21 s on 16 vCPUs (AMD EPYC)."]}}